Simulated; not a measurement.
{"film": "Co", "face": "Co(0001)", "precursor": "Co(acac)3", "co_reactants": ["HCOOH"], "abbreviations": {"Hacac": "acetylacetone (enol), C5H8O2", "acac": "acetylacetonate, C5H7O2"}, "about": "A calculated cycle of thermal atomic layer deposition (ALD), in growth on one face of the film itself, so it says nothing of nucleation on another material. Its values are calculated, and use a measurement only where they say so. The precursor and the process may never have been tried, and volatility wasn't calculated. * marks an adsorbed species, (g) a gas and (s) a solid. Formulas show which atoms are joined, and no multiple bonds.", "caveat": "In rev-vdW-DF2's tests of this slab with Cl, CO and an adatom, a finer k-mesh than the energies' moved an energy of adsorption by up to 0.02 eV (1.2%), a wider cell (where the site was the same) by 0.01 eV (0.7%), and more held layers by 0.02 eV (0.9%), where the percentages are of those energies' mean size. r²SCAN+rVV10 makes the clean slab a stronger magnet than rev-vdW-DF2 does (1.80 μB an atom against 1.67), and can stand apart on it: counted from CH₄ and H₂, it puts a C atom 0.67 eV higher, against at most 0.13 on the pure metals without spin.", "series": ["Thermal ALD on Co(0001) with HCOOH, in which the metal's precursor changes", "Thermal ALD on Co(0001) from Co(acac)3, in which the co-reactant changes", "Thermal ALD from Co(acac)3 and HCOOH, in which the film or its face changes"], "conditions": "Co(acac)3 at 10 Pa for 2 s, then HCOOH at 100 Pa for 10 s, each followed by 5 s in vacuum.", "method": {"slab": "The slab was cut from the crystal at rev-vdW-DF2's lattice (a = 2.478, c = 4.003 Å), and is 6.0 Å thick, with its lowest 50% of atoms held. It's a magnet in rev-vdW-DF2, with up to 1.7 μB on an atom, and the learned potentials that proposed its structures take no spin.", "dft": "Plane-wave PAW DFT in our DFT code. Each adsorbed fragment and each step was calculated alone on a slab about 11 to 14 Å wide. Learned potentials proposed poses and paths, and rev-vdW-DF2 gave the structures and the adsorbates' harmonic vibrations. r²SCAN+rVV10, optB88-vdW and RPBE are single points on those. optB88-vdW is close kin to rev-vdW-DF2, so their agreement shows little. RPBE has no dispersion, and can leave a molecule unbound on those structures, which acts as a false barrier to its landing, so its kinetics means little for bulky precursors.", "network": "The steps were listed by rule: the loss of each ligand, the scissions of small fragments, chosen transfers of H and of ligands, and the ways to volatile products. A step outside that list may be faster. A metal complex or silane that any of our cycles doses is taken only in the pose in which it lands, even where a step makes it on the face. Some have a form that is lower by 0.2 to about 2 eV, so such a step can be far too slow. A larger ligand breaks down only by the one or two routes that a rough search with the learned potential PET-MAD found easiest, and takes H in one order. That choice matters: for one Ru precursor, adding other cycles' carbon fragments cut the growth 7 to 600 times, and the precursor's own deposition thousands of times.", "rates": "Harmonic transition-state theory, on the adsorbates' own modes less a saddle's lowest, with those under 50 cm⁻¹ raised to that, and ideal gases with their full entropy. There's no tunnelling, and equivalent paths count once. Diffusion and a molecule's landing in its adsorbed state are assumed to have no barrier. An atom joins or leaves a solid, with no barrier, as a bare adatom. On a flat face a lone one usually lies well above the solid, so the last ligand may leave more easily at a real step or island. A metal atom can also do so with one of the face's O, as at a kink, and in a further run with one halogen. Either can give etching, which may or may not be real. Where DFT's layers of a compound film's own elements, or of Al or Zn, gather into islands, atoms also pass straight between those and the solids, which can speed etching as well as growth, though a step's values are a lone adatom's. Other atoms first have to leave theirs.", "simulation": "Our own mean-field rate equations, with 15 sites a nm² and nothing fitted to measurements, ran from the clean face for up to 100 cycles. Residues can go on building up for thousands, so even a growth that isn't marked as still changing may later fall, or stop. By-products never return, one with a metal, Si or B but no C or H leaves no faster than its vapour pressure in that functional allows (where it isn't also a reactant, and the calculated solids and 100 Pa of O2 can make it up; RPBE's is often many powers of ten above the others', and can give false etching), and the face keeps its structure. In a cycle, residues stay on top and block the face, and a solid that their chemical potentials favour is only noted. The precursor was also run by itself, on the steps that all its cycles on this face share, and once more with its metal's carbides, nitrides, oxides and phosphides free to grow and one atomic layer of the film within reach. Any carbon of its own can also become graphite, with no barrier, in a third such run, and in no other. In those three its own O, and its N except on a nitride, are crowded as its other fragments are. No other solid has a surface of its own, so the model can miss the growth of an oxide that ends a real window. The cycles ended sooner only where they repeated exactly, or were very slow to integrate. Any others are marked as still changing if their deposit varied by over 5% plus 0.005 atoms a nm² in the last 30, unless they swing. A swing's mean can depend on the time steps. Bare foreign adatoms that are under 1e-20 a site name no solid, unless the face also holds islands of them, or bare carbon chains.", "crowding": "A fragment's binding weakens as in DFT's layers of it, or of one with the same two or more atoms other than H, and steeply beyond the densest, which a small cell can make too sharp for a large ligand. Any other, and NH3, is raised by the layer's spreading pressure times its van der Waals footprint, and if it's volatile by at most its binding. Any attraction in DFT's layers is left out, unless single atoms gather into islands. A gas with a calculated vapour pressure counts as volatile above 1e-4 Pa, a sharp switch that can itself start or stop the growth. Only this cycle's own layers lend their curves, so another cycle on this face may crowd the same fragment differently. A molecule that may lie on top of the layer takes almost no room, so one that evaporates slowly can pile up past a layer. A metal complex's saddle is raised as its reactants are, and any other by the mean of its two sides. There are no hydrogen bonds between unlike species, so NH3 and H2O are hindered too much. In 5678 of our rev-vdW-DF2 calculations of a fragment or a saddle in a layer of another, made after this rule was chosen, the mean rise was 0.52 eV, and 0.80 eV by this rule, whose mean error was 0.50 eV (77% of the rises' mean size). 40% of those layers were of O, CO, Cl or F, and 75% on pure metals. A full layer can jam, since a step's products need their whole size in it, which can give a false lack of growth. Growth can be very sensitive to those sizes: making one residue 7% smaller cut one cycle's a hundredfold, and giving fragments that differ only in H their own sizes, in place of one, moved some onsets by over 200 K, in several functionals alike. The model also assumes that H crowds only H, that bare metal atoms crowd only each other, that a co-reactant's own O, N, halogen, Si, B, Al or Zn species crowd only each other (but for O beside a halide or oxide precursor), and that all the rest crowd each other. In DFT's layers those groups do crowd each other. The assumption stands in for a real layer's defects and for reactions on top of it, so the groups' amounts can add up to more than a real face holds. One further run has a single group. Where a layer was calculated in two cells, and its lone fragment binds more strongly in the wider one than in the narrower, that gain is left out, as is any smaller repulsion."}, "checks_against_measurements": ["This model missed our pass mark against published processes (70% of each outcome right, and temperatures within 50 K, better than guessing their median and 75% in order). So did an earlier version, whose cases guided its changes. It ran at its own doses, on flat faces, and is fitted to no case, but wasn't built blind to any. Growth counted, self-limited or not, at any temperature that the paper tried, unless one foreign solid stayed favoured. The figures are rev-vdW-DF2's. Its new cases are too few for a pass. Of 6 processes that grew the metal, it grew it in 3, but all of those are just old cases with one more dose. In 6 that grew an oxide or a nitride, it grew no metal, but nothing else either. For 7 precursors, its temperatures of decomposition were a mean 219 K from the published ones (42% of the absolute temperature; +162 K with its sign), or 120 K (23%; +40 K) if their carbon can become graphite, against 85 K for guessing their median. Many of the published ones are only upper bounds, and one is disputed. On the old cases, which are no test of the changes, it grew the metal in 19 of the 24 that did (RPBE in 4, and rev-vdW-DF2 in 2 if every adsorbate crowds every other), and wrongly in 3 of the 11 that didn't. It was off by 78 K (16%; +58 K) in 18 lowest reported temperatures of growth, against 47 K for guessing, and by 267 K (50%; +255 K) in 8 of decomposition, or 126 K (24%; +37 K) with graphite, against 86 K. Temperatures outside 50 to 650 °C count as those ends, and without graphite 9 of the 15 precursors didn't decompose below 650 °C. Most of the processes that grew the metal burn the ligands of Ru, Rh or Ir, and none confirms the model's growth from a chloride, or of a silicide or an aluminide.", "The model also missed our pass mark on published processes for Co, Cu, Ni, Pt, W and four nitrides, with no silicide or aluminide among them. They were listed beforehand, but the model was then changed after runs on closely related cycles, and a few weren't calculated. In rev-vdW-DF2 it grew the metal in 13 of 15 that did (7 if every adsorbate crowds every other, and 4 in RPBE), though two of those were only a Cu precursor's own decomposition. The count stayed at 13 until more of nitrogen's steps were added, which made it 14, but that came after these results had been seen, so the gain is no test. It grew the metal in just 2 of 12 more that had been set aside as poorer tests. It grew a conducting nitride in 2 of 10 that did, and only from 450 °C. Of 28 that gave an oxide, another nitride or nothing, it wrongly grew the conductor in 11 (4 with that crowding), and nothing in 14. With O₂ or O₃ as the only co-reactant, all 12 processes of Co, Cu, Ni and W really gave oxides, but it gave the metal in 7. It was off by a mean 122 K (23% of the absolute temperature; +89 K with its sign) in 11 lowest reported temperatures of growth, most of all on the nitrides, against 79 K for guessing their median. In 11 temperatures of decomposition, many only bounds and none on Cu or Ni, it was off by 264 K (51%; +264 K), or 135 K (26%; +84 K) with graphite, against 66 K. Those figures count as 650 °C the 2 that didn't grow below that, and the 7 that didn't decompose (1 with graphite).", "Against the tabulated enthalpies of 26 whole reactions of 12 precursors (halides, carbonyls and RuO₄), for each molecule of precursor, the mean absolute error was 1.57 eV (47% of the mean size) in rev-vdW-DF2, 1.59 (47%) in r²SCAN+rVV10, 1.94 (57%) in optB88-vdW and 1.76 (52%) in RPBE. Every one was too far uphill in every method, so the methods' spread doesn't show this error. VASP repeated three of them in all but RPBE, and was a further 0.05 to 0.36 eV uphill (2% to 13% of the error). In rev-vdW-DF2, 93 differences between them of over 0.3 eV (5.1 on average) were 15% off, and 95% had the right sign. So rev-vdW-DF2 missed our pass mark (0.5 eV and 15%). For 3 that burn two precursors' ligands, the mean absolute error was 5.53 eV (8.9% of the mean size) in rev-vdW-DF2, 4.46 (7.1%) in r²SCAN+rVV10, 5.67 (9.1%) in optB88-vdW and 4.88 (7.8%) in RPBE. So rev-vdW-DF2 missed our pass mark (the same).", "Against 15 barriers of small molecules on Ru, Rh, Ir and NiAl, derived from measurements (three are those of functionals that match molecular beams, one of them RPBE), the mean absolute error was 0.41 eV (46% of the mean size) in rev-vdW-DF2, 0.50 (55%) in r²SCAN+rVV10, 0.35 (39%) in optB88-vdW and 0.16 (18%) in RPBE. On average rev-vdW-DF2 put the 7 from the gas 0.56 eV (77%) too low, the 5 splittings on the surface 0.29 eV (31%) too low and the 3 recombinations 0.28 eV (22%) too high. In rev-vdW-DF2, 29 differences between them of over 0.2 eV (0.87 on average) were 58% off, and 86% had the right sign. So rev-vdW-DF2 missed our pass mark (0.2 eV and 25%, with differences under 50% off and 85% right in sign). RPBE met it. Trends between faces are barely tested. No measured case had a halogen, a precursor or a large ligand, or was on Mo or a silicide.", "Against 9 binding energies of H, O and small molecules on Ru, Rh and Ir, derived from measurements, the mean absolute error was 0.33 eV (29% of the mean size) in rev-vdW-DF2, 0.49 (43%) in r²SCAN+rVV10, 0.33 (29%) in optB88-vdW and 0.29 (25%) in RPBE. In rev-vdW-DF2, all of them were too strong. RPBE's error is mostly that of NH₃ and two alkanes, which it binds too weakly or not at all. In rev-vdW-DF2, 7 differences between them of over 0.2 eV (0.61 on average) were 25% off, and 100% had the right sign. So rev-vdW-DF2 missed our pass mark (0.2 eV and 25%, with differences under 50% off and 85% right in sign). Trends between faces are barely tested. No measured case had a halogen, a precursor or a large ligand, or was on Mo or a compound."], "this_network": {"fragments": 63, "steps": {"with a saddle": 87, "with no saddle on their lowest proposed path": 4, "with an estimated top": 6}, "layers": 12}, "how_steps_are_given": "Each functional's list is the reaction energy and the barrier (electronic, in eV), and log10 of the rate constant per second at 200, 300 and 400 °C. All are for the bare face, and count from reactants that lie apart, so crowding changes them. A rate is the constant times each reactant's coverage, and a landing's is for one site at its dose's pressure. The bonds and the prefactor are rev-vdW-DF2's, and the prefactor goes with the electronic barrier at 300 °C. The lists of fastest steps rank only scissions, chosen transfers and desorption, and not additions or most other reverse steps, which may be faster.", "cycle": {"simulation": "rev-vdW-DF2's at 375 °C", "outcome": "self-limited growth", "its last cycle's balance for each Co atom, to two figures, without traces but with side reactions, which an endless supply of gas can make huge": "Co(acac)3(g) + 6.6e+06 HCOOH(g) → Co(s) + 6.6e+06 CO2(g) + 4900 CO(g) + 6.6e+06 H2(g) + 4800 H2O(g)", "route": "One closed route along that cycle's net flows, for one unit of Co. Others run beside it, so its net reaction needn't be the balance.", "net": {"reaction": "Co(acac)3(g) + 9 HCOOH(g) → Co(s) + 24 CO(g) + 39/2 H2(g)", "electronic energy, and free energy at 200, 300 and 400 °C with each gas at 1 bar, in eV": {"rev-vdW-DF2": [32.37, 4.55, -0.14, -4.85], "r²SCAN+rVV10": [35.73, 7.91, 3.22, -1.49], "optB88-vdW": [30.7, 2.88, -1.81, -6.52], "RPBE": [26.87, -0.94, -5.63, -10.34]}, "agreement": "The functionals disagree on the sign at 300 °C, where they differ by up to 8.85 eV, or 328% of its mean size.", "by_other_methods": {"about": "Enthalpy at 298 K, partly from measurement. The gases and the solid's free atoms are in each method, in Gaussians, with rev-vdW-DF2's vibrations. The atoms condense by their elements' measured enthalpies of sublimation (CRC Handbook, 2000), and a compound forms from its elements in rev-vdW-DF2. It has no spin–orbit coupling, whose lowering of a heavy atom would put deposition further downhill. No rate or simulation uses it. Against the tabulated enthalpies of 12 reductions of gaseous halides and oxides by H₂, the mean absolute error was 0.46 eV (20% of the mean size) in ωB97M-V, 0.55 (23%) in ωB97M(2) and 0.35 (15%) in CCSD(T). So ωB97M-V missed our pass mark (0.5 eV and 15%). On the 26 reactions by which the slabs' methods were checked, the mean absolute error was 0.72 eV (21% of the mean size) in ωB97M-V, 0.85 (25%) in ωB97M(2) and 0.32 (9.4%) in CCSD(T). On the 3 that burn ligands, the mean absolute error was 1.68 eV (2.7% of the mean size) in ωB97M-V, 1.68 (2.7%) in ωB97M(2) and 0.32 (2.1%) in CCSD(T) (on the 1 that gave a value). No scored case had Rh or Ir. The double hybrid ωB97M(2) can break down on Ni and Co complexes: it gives 4.0 eV for Ni(CO)4 → Ni + 4 CO, over twice CCSD(T)'s 1.9. No scored case had Co.", "enthalpy_at_25_°C_eV": {"ωB97M-V": 20.88, "ωB97M(2)": 20.88}}}, "doses": [{"dose": "Co(acac)3", "sum": "Co(acac)3(g) → Co(s) + 6 CO(g) + 21/2 H2(g) + 9 C*", "steps": [{"step": "Co(acac)3(g) → Co(acac)3*", "rev-vdW-DF2": [-2.61, 0.0, 3.6, 3.6, 3.6], "r²SCAN+rVV10": [-3.41, 0.0, 3.6, 3.6, 3.6], "optB88-vdW": [-2.55, 0.0, 3.6, 3.6, 3.6], "RPBE": [1.96, 1.96, -24.6, -21.2, -18.7]}, {"step": "Co(acac)3* → Co(acac)2* + acac*", "note": "Its lowest proposed path only rose, with no saddle, so the barrier is a lower bound for that path.", "rev-vdW-DF2": [-0.54, 0.28, 9.9, 10.4, 10.7], "r²SCAN+rVV10": [-0.17, 0.4, 8.6, 9.3, 9.8], "optB88-vdW": [-0.4, 0.27, 10.0, 10.5, 10.8], "RPBE": [-0.06, 0.15, 11.2, 11.5, 11.7], "log10_prefactor": 12.8}, {"step": "Co(acac)2* → Co(CH3C(O)CHC(CH2)O)(acac)* + H*", "rev-vdW-DF2": [-0.37, 0.32, 10.5, 10.9, 11.2], "r²SCAN+rVV10": [-0.37, 0.38, 9.9, 10.4, 10.7], "optB88-vdW": [-0.29, 0.43, 9.4, 10.0, 10.4], "RPBE": [-0.11, 0.6, 7.6, 8.5, 9.1], "bonds_at_the_saddle": "C–H 1.46 Å", "log10_prefactor": 13.7}, {"step": "Co(CH3C(O)CHC(CH2)O)(acac)* → Co(acac)* + CH3C(O)CHC(CH2)O*", "note": "Its lowest proposed path only rose, with no saddle, so the barrier is a lower bound for that path.", "rev-vdW-DF2": [0.42, 0.75, 6.0, 7.2, 8.1], "r²SCAN+rVV10": [0.27, 0.29, 10.9, 11.3, 11.6], "optB88-vdW": [0.57, 0.84, 5.0, 6.5, 7.5], "RPBE": [0.26, 0.73, 6.1, 7.4, 8.2], "log10_prefactor": 13.8}, {"step": "Co(acac)* → Co(CH3C(O)CHC(CH2)O)* + H*", "rev-vdW-DF2": [-0.4, 0.44, 9.1, 9.8, 10.3], "r²SCAN+rVV10": [-0.47, 0.38, 9.8, 10.4, 10.8], "optB88-vdW": [-0.26, 0.45, 9.0, 9.7, 10.2], "RPBE": [-0.11, 0.32, 10.4, 10.9, 11.2], "bonds_at_the_saddle": "C–H 1.44 Å", "log10_prefactor": 13.7}, {"step": "Co(CH3C(O)CHC(CH2)O)* → Co* + CH3C(O)CHC(CH2)O*", "rev-vdW-DF2": [0.38, 0.68, 4.9, 6.2, 7.1], "r²SCAN+rVV10": [0.38, 0.38, 8.3, 9.0, 9.5], "optB88-vdW": [0.34, 0.62, 5.5, 6.7, 7.5], "RPBE": [0.35, 0.68, 4.8, 6.1, 7.0], "bonds_at_the_saddle": "Co–O 2.65 Å", "log10_prefactor": 12.1}, {"step": "acac* → CH3C(O)CHC(CH2)O* + H*", "rev-vdW-DF2": [-0.12, 0.85, 5.8, 7.1, 8.1], "r²SCAN+rVV10": [-0.06, 0.93, 4.9, 6.4, 7.5], "optB88-vdW": [0.0, 0.94, 4.8, 6.3, 7.4], "RPBE": [0.15, 1.02, 3.9, 5.6, 6.8], "bonds_at_the_saddle": "C–H 1.54 Å", "log10_prefactor": 14.6}, {"step": "CH3C(O)CHC(CH2)O* → CH2C(O)CHC(CH2)O* + H*", "times": "3", "rev-vdW-DF2": [-0.13, 0.78, 6.0, 7.2, 8.1], "r²SCAN+rVV10": [-0.29, 0.96, 4.1, 5.7, 6.8], "optB88-vdW": [-0.01, 0.84, 5.4, 6.7, 7.7], "RPBE": [0.14, 0.9, 4.7, 6.2, 7.2], "bonds_at_the_saddle": "C–H 1.51 Å", "log10_prefactor": 14.1}, {"step": "CH2C(O)CHC(CH2)O* → CH2C(O)CHC(CH)O* + H*", "times": "3", "rev-vdW-DF2": [0.21, 0.79, 6.2, 7.5, 8.4], "r²SCAN+rVV10": [0.13, 0.98, 4.2, 5.8, 7.0], "optB88-vdW": [0.27, 0.86, 5.5, 6.9, 7.8], "RPBE": [0.32, 0.91, 4.9, 6.4, 7.5], "bonds_at_the_saddle": "C–H 1.76 Å", "log10_prefactor": 14.5}, {"step": "CH2C(O)CHC(CH)O* → CH2C(O)CHC(C)O* + H*", "times": "3", "rev-vdW-DF2": [0.07, 0.61, 7.7, 8.7, 9.4], "r²SCAN+rVV10": [0.25, 0.79, 5.8, 7.1, 8.0], "optB88-vdW": [0.12, 0.66, 7.1, 8.2, 9.0], "RPBE": [0.15, 0.7, 6.7, 7.8, 8.7], "bonds_at_the_saddle": "C–H 1.65 Å", "log10_prefactor": 14.0}, {"step": "CH2C(O)CHC(C)O* → CC(O)CHCO* + CH2*", "times": "3", "rev-vdW-DF2": [0.73, 0.98, 3.9, 5.6, 6.8], "r²SCAN+rVV10": [1.36, 1.36, -0.2, 2.2, 3.9], "optB88-vdW": [0.77, 1.02, 3.5, 5.2, 6.5], "RPBE": [0.57, 1.0, 3.7, 5.4, 6.6], "bonds_at_the_saddle": "C–C 2.04 Å", "log10_prefactor": 14.2}, {"step": "CC(O)CHCO* → OCCHCO* + C*", "times": "3", "rev-vdW-DF2": [-0.1, 0.62, 6.8, 7.9, 8.6], "r²SCAN+rVV10": [0.21, 0.81, 4.8, 6.2, 7.2], "optB88-vdW": [-0.12, 0.62, 6.8, 7.9, 8.6], "RPBE": [0.04, 0.74, 5.5, 6.8, 7.7], "bonds_at_the_saddle": "C–C 1.92 Å", "log10_prefactor": 13.3}, {"step": "OCCHCO* → CHCO* + CO*", "times": "3", "rev-vdW-DF2": [-0.78, 0.45, 9.2, 10.0, 10.6], "r²SCAN+rVV10": [-0.72, 0.51, 8.6, 9.5, 10.1], "optB88-vdW": [-0.73, 0.47, 8.9, 9.8, 10.4], "RPBE": [-0.91, 0.27, 11.1, 11.5, 11.9], "bonds_at_the_saddle": "C–C 1.73 Å", "log10_prefactor": 13.9}, {"step": "CHCO* → CO* + CH*", "times": "3", "rev-vdW-DF2": [-0.47, 0.44, 8.9, 9.7, 10.2], "r²SCAN+rVV10": [-0.01, 0.66, 6.5, 7.7, 8.5], "optB88-vdW": [-0.53, 0.42, 9.1, 9.8, 10.3], "RPBE": [-0.51, 0.37, 9.6, 10.3, 10.7], "bonds_at_the_saddle": "C–C 1.76 Å", "log10_prefactor": 13.5}, {"step": "CO* → CO(g)", "times": "6", "rev-vdW-DF2": [1.79, 1.79, -2.8, 0.4, 2.6], "r²SCAN+rVV10": [1.69, 1.69, -1.8, 1.2, 3.3], "optB88-vdW": [1.71, 1.71, -2.0, 1.0, 3.2], "RPBE": [1.22, 1.22, 3.2, 5.3, 6.8], "log10_prefactor": 16.1}, {"step": "CH2* → CH* + H*", "times": "3", "rev-vdW-DF2": [-0.38, 0.19, 11.6, 11.9, 12.1], "r²SCAN+rVV10": [-0.24, 0.37, 9.7, 10.3, 10.7], "optB88-vdW": [-0.37, 0.22, 11.3, 11.6, 11.8], "RPBE": [-0.31, 0.25, 11.0, 11.4, 11.6], "bonds_at_the_saddle": "C–H 1.58 Å", "log10_prefactor": 13.5}, {"step": "CH* → C* + H*", "times": "6", "rev-vdW-DF2": [0.28, 1.03, 3.3, 5.1, 6.3], "r²SCAN+rVV10": [0.4, 1.22, 1.3, 3.4, 4.9], "optB88-vdW": [0.33, 1.09, 2.7, 4.5, 5.9], "RPBE": [0.44, 1.2, 1.6, 3.6, 5.1], "bonds_at_the_saddle": "C–H 1.66 Å", "log10_prefactor": 14.2}, {"step": "2 H* → H2*, with no saddle by assumption", "times": "21/2", "note": "Many starts of H2* fell apart as they relaxed on the learned potential PET-MAD, so the simulation lets it split and rejoin with no saddle, beside any path that has one. DFT didn't test that.", "reaction_energy_eV": {"rev-vdW-DF2": 0.81, "r²SCAN+rVV10": 0.94, "optB88-vdW": 0.78, "RPBE": 0.78}}, {"step": "H2* → H2(g)", "times": "21/2", "rev-vdW-DF2": [0.29, 0.29, 11.6, 12.0, 12.3], "r²SCAN+rVV10": [0.34, 0.34, 11.0, 11.6, 11.9], "optB88-vdW": [0.22, 0.22, 12.4, 12.7, 12.9], "RPBE": [0.02, 0.02, 13.0, 13.1, 13.1], "log10_prefactor": 14.6}, {"step": "Co* → Co(s)", "reaction_energy_eV": {"rev-vdW-DF2": -1.03, "r²SCAN+rVV10": -0.95, "optB88-vdW": -0.98, "RPBE": -0.94}}]}, {"dose": "HCOOH", "sum": "9 HCOOH(g) + 9 C* → 18 CO(g) + 9 H2(g)", "steps": [{"step": "HCOOH(g) → HCOOH*", "times": "9", "rev-vdW-DF2": [-0.65, 0.0, 5.1, 5.0, 5.0], "r²SCAN+rVV10": [-0.79, 0.0, 5.1, 5.0, 5.0], "optB88-vdW": [-0.69, 0.0, 5.1, 5.0, 5.0], "RPBE": [-0.04, 0.0, 1.8, 1.9, 2.0]}, {"step": "HCOOH* → HCOO* + H*", "times": "9", "rev-vdW-DF2": [-0.85, 0.36, 11.1, 11.5, 11.8], "r²SCAN+rVV10": [-0.94, 0.41, 10.6, 11.1, 11.4], "optB88-vdW": [-0.87, 0.37, 11.1, 11.5, 11.8], "RPBE": [-0.61, 0.47, 10.0, 10.6, 11.0], "bonds_at_the_saddle": "O–H 1.48 Å", "log10_prefactor": 14.7}, {"step": "HCOO* → HCO* + O*", "times": "9", "rev-vdW-DF2": [0.15, 0.84, 3.9, 5.4, 6.4], "r²SCAN+rVV10": [0.22, 0.85, 3.8, 5.3, 6.3], "optB88-vdW": [0.22, 0.89, 3.4, 4.9, 6.0], "RPBE": [0.51, 1.14, 0.7, 2.7, 4.2], "bonds_at_the_saddle": "O–C 1.80 Å", "log10_prefactor": 12.7}, {"step": "HCO* → CO* + H*", "times": "18", "rev-vdW-DF2": [-1.08, 0.18, 11.8, 12.1, 12.3], "r²SCAN+rVV10": [-1.0, 0.28, 10.7, 11.2, 11.5], "optB88-vdW": [-1.05, 0.18, 11.8, 12.0, 12.3], "RPBE": [-1.19, 0.15, 12.1, 12.3, 12.5], "bonds_at_the_saddle": "C–H 1.12 Å", "log10_prefactor": 13.6}, {"step": "CO* → CO(g)", "times": "18", "values": "as above"}, {"step": "C* + H* → CH*", "times": "9", "rev-vdW-DF2": [-0.28, 0.75, 5.6, 7.0, 8.0], "r²SCAN+rVV10": [-0.4, 0.82, 4.9, 6.4, 7.5], "optB88-vdW": [-0.33, 0.76, 5.5, 7.0, 8.0], "RPBE": [-0.44, 0.75, 5.6, 7.0, 8.0], "bonds_at_the_saddle": "C–H 1.66 Å", "log10_prefactor": 13.7}, {"step": "CH* + O* → HCO*", "times": "9", "rev-vdW-DF2": [0.82, 1.47, -2.3, 0.4, 2.4], "r²SCAN+rVV10": [0.61, 1.36, -1.2, 1.3, 3.1], "optB88-vdW": [0.83, 1.5, -2.7, 0.1, 2.1], "RPBE": [0.67, 1.46, -2.2, 0.5, 2.4], "bonds_at_the_saddle": "C–O 1.78 Å", "log10_prefactor": 13.3}, {"step": "2 H* → H2*, with no saddle by assumption", "times": "9", "values": "as above"}, {"step": "H2* → H2(g)", "times": "9", "values": "as above"}]}]}, "competing_reactions": {"fastest_steps_of_each_reactant_and_ligand": {"Co(acac)3*": [{"step": "Co(acac)3* → Co(CH3C(O)CHC(CH2)O)(acac)2* + H*, with no saddle by assumption", "note": "Many starts of Co(acac)3* fell apart as they relaxed on the learned potential PET-MAD, so the simulation lets it split and rejoin with no saddle, beside any path that has one. DFT didn't test that.", "reaction_energy_eV": {"rev-vdW-DF2": -0.24, "r²SCAN+rVV10": -0.44, "optB88-vdW": -0.18, "RPBE": -0.1}}, {"step": "Co(acac)3* → Co(acac)2* + acac*", "values": "as above"}, {"step": "Co(acac)3* → Co(CH3C(O)CHC(CH2)O)(acac)2* + H*", "rev-vdW-DF2": [-0.24, 0.61, 7.1, 8.0, 8.7], "r²SCAN+rVV10": [-0.44, 0.97, 3.2, 4.8, 6.0], "optB88-vdW": [-0.18, 0.68, 6.4, 7.5, 8.2], "RPBE": [-0.1, 0.85, 4.5, 5.9, 6.9], "bonds_at_the_saddle": "C–H 1.46 Å", "log10_prefactor": 13.4}, {"step": "Co(acac)3* → Co(acac)3(g)", "rev-vdW-DF2": [2.61, 2.61, -7.3, -2.3, 1.2], "r²SCAN+rVV10": [3.41, 3.41, -15.9, -9.4, -4.8], "optB88-vdW": [2.55, 2.55, -6.7, -1.8, 1.6], "RPBE": [-1.96, 0.0, 13.0, 13.1, 13.1], "log10_prefactor": 20.6}], "HCOOH*": [{"step": "HCOOH* → HCOO* + H*", "values": "as above"}, {"step": "HCOOH* → HCOOH(g)", "rev-vdW-DF2": [0.65, 0.65, 9.8, 10.9, 11.6], "r²SCAN+rVV10": [0.79, 0.79, 8.3, 9.6, 10.6], "optB88-vdW": [0.69, 0.69, 9.4, 10.6, 11.4], "RPBE": [0.04, 0.04, 13.0, 13.1, 13.1], "log10_prefactor": 16.6}, {"step": "HCOOH* → COOH* + H*", "rev-vdW-DF2": [-0.44, 0.35, 8.7, 9.2, 9.6], "r²SCAN+rVV10": [-0.53, 0.27, 9.5, 9.9, 10.2], "optB88-vdW": [-0.35, 0.44, 7.7, 8.4, 8.9], "RPBE": [-0.12, 0.72, 4.7, 6.0, 6.8], "bonds_at_the_saddle": "C–H 1.22 Å", "log10_prefactor": 12.3}], "acac*": [{"step": "acac* + HCOOH* → Hacac* + HCOO*", "rev-vdW-DF2": [-0.16, 0.5, 8.1, 8.9, 9.4], "r²SCAN+rVV10": [0.03, 0.61, 7.0, 7.9, 8.5], "optB88-vdW": [-0.19, 0.52, 7.9, 8.6, 9.2], "RPBE": [-0.01, 0.93, 3.6, 5.1, 6.1], "bonds_at_the_saddle": "O–H 1.29 Å, O–H 1.16 Å", "log10_prefactor": 13.2}, {"step": "acac* → CH3C(O)CHC(CH2)O* + H*", "values": "as above"}]}, "the_precursor_alone": {"about": "One dose and purge of the precursor on the clean face at 400 °C, in rev-vdW-DF2's simulation.", "gases_given_off_less_taken_up_per_nm2": {"H2(g)": 14, "CO(g)": 7.7, "Co(acac)3(g)": -1.3, "CO2(g)": 0.089}, "left_on_each_nm2": {"C*": 12, "C2*": 0.11}, "one_of_its_routes": "Co(acac)3(g) → Co(s) + 6 CO(g) + 21/2 H2(g) + 9 C*", "steps": [{"step": "Co(acac)3(g) → Co(acac)3*", "values": "as above"}, {"step": "Co(acac)3* → Co(acac)2* + acac*", "values": "as above"}, {"step": "Co(acac)2* → Co(CH3C(O)CHC(CH2)O)(acac)* + H*", "values": "as above"}, {"step": "Co(CH3C(O)CHC(CH2)O)(acac)* → Co(acac)* + CH3C(O)CHC(CH2)O*", "values": "as above"}, {"step": "Co(acac)* → Co(CH3C(O)CHC(CH2)O)* + H*", "values": "as above"}, {"step": "Co(CH3C(O)CHC(CH2)O)* → Co* + CH3C(O)CHC(CH2)O*", "values": "as above"}, {"step": "acac* → CH3C(O)CHC(CH2)O* + H*", "values": "as above"}, {"step": "CH3C(O)CHC(CH2)O* → CH2C(O)CHC(CH2)O* + H*", "times": "3", "values": "as above"}, {"step": "CH2C(O)CHC(CH2)O* → CH2C(O)CHC(CH)O* + H*", "times": "3", "values": "as above"}, {"step": "CH2C(O)CHC(CH)O* → CH2C(O)CHC(C)O* + H*", "times": "3", "values": "as above"}, {"step": "CH2C(O)CHC(C)O* → CC(O)CHCO* + CH2*", "times": "3", "values": "as above"}, {"step": "CC(O)CHCO* → OCCHCO* + C*", "times": "3", "values": "as above"}, {"step": "OCCHCO* → CHCO* + CO*", "times": "3", "values": "as above"}, {"step": "CHCO* → CO* + CH*", "times": "3", "values": "as above"}, {"step": "CO* → CO(g)", "times": "6", "values": "as above"}, {"step": "CH2* → CH* + H*", "times": "3", "values": "as above"}, {"step": "CH* → C* + H*", "times": "6", "values": "as above"}, {"step": "2 H* → H2*, with no saddle by assumption", "times": "21/2", "values": "as above"}, {"step": "H2* → H2(g)", "times": "21/2", "values": "as above"}, {"step": "Co* → Co(s)", "values": "as above"}]}, "by_thermodynamics": {"about": "Each reactant's most favourable overall reaction by itself or with the film, whatever its rate, among the calculated solids and this network's gases, by rev-vdW-DF2's free energy at 300 °C.", "Co(acac)3": {"reaction": "Co(acac)3(g) → Co(s) + 27/4 C(s) + 3 CO2(g) + 21/4 CH4(g)", "electronic energy, and free energy at 200, 300 and 400 °C with each gas at 1 bar, in eV": {"rev-vdW-DF2": [-3.37, -8.51, -9.47, -10.42], "r²SCAN+rVV10": [-2.88, -8.03, -8.99, -9.93], "optB88-vdW": [-3.19, -8.34, -9.3, -10.24], "RPBE": [-4.44, -9.58, -10.55, -11.49]}, "agreement": "The functionals agree on the sign at 300 °C, where they differ by up to 1.56 eV, or 16% of its mean size."}, "HCOOH": {"reaction": "HCOOH(g) → 3/4 CO2(g) + 1/4 CH4(g) + 1/2 H2O(g)", "electronic energy, and free energy at 200, 300 and 400 °C with each gas at 1 bar, in eV": {"rev-vdW-DF2": [-0.48, -0.78, -0.84, -0.9], "r²SCAN+rVV10": [-0.51, -0.81, -0.87, -0.93], "optB88-vdW": [-0.5, -0.8, -0.86, -0.92], "RPBE": [-0.62, -0.92, -0.98, -1.04]}, "agreement": "The functionals agree on the sign at 300 °C, where they differ by up to 0.14 eV, or 16% of its mean size."}}, "decomposition_in_the_gas": {"method": "Single points in Gaussian bases in our DFT code, on PBE0-D3(BJ) structures, for the single steps that a search with the learned potential OrbMol-v2 found likeliest. Saddles have transition-state theory's rates, and bonds that break without one a ceiling, from rejoining at every collision. The rates are for 10 Pa of the vapour in 100 Pa of N2, and are forward ones alone, so less is lost where the products rejoin. Surfaces, chains and routes of several steps aren't counted, and can be far faster. Against 5 measured rates of silanes' and aluminium alkyls' eliminations at high pressure, the rates were off by a mean factor of 18.1 in ωB97M-V, 19.8 in PBE0-D3(BJ) and 86.0 in r²SCAN-D4. As free-energy barriers, in ωB97M-V, 8 differences between them of over 0.2 eV (0.68 on average) were 29% off, and 100% had the right sign. So ωB97M-V missed our pass mark (tenfold, with differences under 50% off and 85% right in sign). No transition metal's rate was checked, nor the slowing at low pressure. These rates aren't in the simulation.", "Co(acac)3": {"fastest_at_400_°C": "Co(acac)3 → Co(acac)2 + acac", "doubts": ["Some of these results are doubtful; see the notes after them."], "log10 of a ceiling on the calculated channels' forward rate per second at 200, 300 and 400 °C": {"ωB97M-V": [3.7, 6.5, 6.8], "PBE0-D3(BJ)": [6.1, 6.8, 6.8], "r²SCAN-D4": [-4.1, 0.7, 4.1], "ωB97M(2)": [-4.9, 0.1, 3.5]}, "notes_on_the_results": {"doubts": ["The fastest channel, Co(acac)3 → Co(acac)2 + acac, needs a change of spin, so its real rate may be lower by many powers of ten."]}}, "HCOOH": {"fastest_at_400_°C": "HCOOH → H2O + CO", "log10 of the calculated channels' forward rate per second at 200, 300 and 400 °C": {"ωB97M-V": [-18.4, -13.1, -9.4], "PBE0-D3(BJ)": [-18.0, -12.8, -9.1], "r²SCAN-D4": [-16.7, -11.7, -8.2], "ωB97M(2)": [-18.3, -13.0, -9.3], "CCSD(T)": [-18.4, -13.1, -9.3]}}}}, "simulated_growth": {"about": "Simulated every 25 °C. Growth is the metal's atoms a nm² in the last cycle, and counts from 0.15. It's unlimited, as in chemical vapour deposition, if it's over 30 or if a dose of the precursor by itself still deposits over a quarter as much after 200 to 1,900 s of it, on the shared steps, which lack any traps or routes that this cycle's add. That deposit may then still be changing, by tenfold or more. What one reactant deposits otherwise is named at about that share, and etching is a net loss of the metal. Such rates assume an endless supply of gas. Self-limited growth needn't be saturated, since the cycle may clear the residues that stop a reactant by itself. A window is where growth is self-limited, the metal's share of the deposit is within 9 at.% of the film's, the precursor doesn't go on depositing with its residues, and no foreign solid is named. One is named only if it's favoured at the end of every dose (in unlimited growth, of the precursor's), among the elements and the incomplete set of compounds, nearly all binary, that were calculated. The face also has to hold over one atom a nm² of each of its foreign elements, even if only in whole ligands, so a solid may be favoured within a window too. Of several, the one that gains most for each of its atoms is named, though another may be more stable. Where the cycles swing, and no solid passes that test in all of them, one that passes it in over half of them is named. All four functionals put every checked deposition from a halide, a carbonyl or RuO4 too far uphill, by about half of its enthalpy's mean size, so a lack of growth, or etching, may be false even where they agree.", "doubt": "With no Hubbard U, rev-vdW-DF2 forms CoO from its elements with a static energy of -1.58 eV, 32% less in size than r²SCAN+rVV10's -2.33, so it may miss an oxide. As the precursor lands, a ligand already lets go of much of its hold on the metal, so its binding includes that, and its first barriers aren't those of the whole molecule. Whether a search finds such a form is partly chance, and can make similar precursors' binding differ by over 2 eV. The precursor's carbon has no sink in the model's main runs, so any that stays shuts the face, and limits the growth by assumption. A lack of deposition by the precursor alone, or a window's upper end, is therefore no sign that it's stable. In the other limit, if its carbon can also become graphite with no barrier, which may be too easy, the precursor alone first goes on depositing at 175 °C in rev-vdW-DF2. Only bare C atoms and chains become graphite, so any other fragments can jam the face, and delay that by over 100 K. At 275 to 325 °C in r²SCAN+rVV10 the cycles don't settle, but swing, and their mean is given. Such swings need the model's uniform layer, and may not be real. Near or below the simulated amounts of C*, DFT's layers rebuild the face or react, so their saturation is unsure, and a real face may go on reacting. Whether rev-vdW-DF2 has a window rests on which adsorbates are assumed to crowd each other.", "rev-vdW-DF2": {"outcomes": {"50 to 250 °C": "no growth of Co, with solid C favoured", "275 to 300 °C": "self-limited growth, with solid C favoured", "325 to 650 °C": "self-limited growth"}, "°C": [100, 150, 200, 250, 300, 350, 400], "Co in a cycle": [0, 0, 0, 0.086, 1.4, 1.3, 1.4], "Co from the precursor alone, with no sink for its carbon": [0, 0.0053, 0, 0, 0, 0, 0], "Co from the precursor alone, if its residues can form solids, and its carbon graphite, with no barrier": [0, 0.031, 1.4, 28, 280, 1900, 8900], "C left in broken ligands by its first dose": [12, 11, 11, 14, 13, 12, 12], "at_250_°C_where_the_cycles_give_no_growth": {"left_on_each_nm2": {"C*": 13, "O*": 4.8}, "most_limiting_step": "CH* + O* → HCO*, in the dose and purge of HCOOH. Its barrier on the bare face is 1.47 eV. Made ten times faster both ways, it raises the growth a few cycles later from 0.086 to 0.73, the most of 38 tried that pile up no residue. Over the last 20 of 200 more cycles the mean growth is 0.73 with that haste, and 0.086 without."}}, "r²SCAN+rVV10": {"outcomes": {"50 to 250 °C": "no growth of Co, with solid C favoured", "275 to 425 °C": "self-limited growth, with solid C favoured", "450 to 650 °C": "self-limited growth"}, "°C": [100, 150, 200, 250, 300, 350, 400], "Co in a cycle": [0, 0, 0.0056, 0.094, 0.29, 1.0, 0.95], "Co from the precursor alone, with no sink for its carbon": [0.014, 0.0075, 0, 0, 0, 0, 0], "Co from the precursor alone, if its residues can form solids, and its carbon graphite, with no barrier": [0.014, 0.025, 0.29, 2.1, 17, 21, 8.3], "where_the_layer_swings_from_cycle_to_cycle_so_that_the_last_ones'_mean_is_given": "275 to 325 °C", "C left in broken ligands by its first dose": [5.4, 10, 12, 12, 11, 10, 9.0], "at_250_°C_where_the_cycles_give_no_growth": {"left_on_each_nm2": {"O*": 4.2, "C2*": 1.9, "CHC*": 1.3, "CHCC*": 0.94}, "most_limiting_step": "CO* → CO(g), in the dose and purge of HCOOH. Its barrier on the bare face is 1.69 eV. Made ten times faster both ways, it raises the growth a few cycles later from 0.094 to 0.24, the most of 29 tried that pile up no residue. Over the last 20 of 200 more cycles the mean growth is 0.23 with that haste, and 0.094 without."}}, "optB88-vdW": {"outcomes": {"50 to 225 °C": "no growth of Co, with solid C favoured", "250 to 275 °C": "self-limited growth, with solid C favoured", "300 to 650 °C": "self-limited growth"}, "°C": [100, 150, 200, 250, 300, 350, 400], "Co in a cycle": [0, 0, 0.0071, 0.23, 1.3, 1.3, 1.4], "Co from the precursor alone, with no sink for its carbon": [0, 0, 0, 0, 0, 0, 0], "Co from the precursor alone, if its residues can form solids, and its carbon graphite, with no barrier": [0.0068, 0.15, 5.7, 88, 420, 65, 2.2], "C left in broken ligands by its first dose": [11, 11, 12, 12, 11, 10, 12], "at_225_°C_where_the_cycles_give_no_growth": {"left_on_each_nm2": {"C*": 12, "O*": 5.0, "CHCC*": 0.36, "CHC*": 0.12}, "most_limiting_step": "CH* + O* → HCO*, in the dose and purge of HCOOH. Its barrier on the bare face is 1.50 eV. Made ten times faster both ways, it raises the growth a few cycles later from 0.044 to 0.29, the most of 37 tried that pile up no residue. Over the last 20 of 200 more cycles the mean growth is 0.29 with that haste, and 0.044 without."}}, "RPBE": {"outcomes": {"50 to 650 °C": "no growth of Co"}, "°C": [100, 150, 200, 250, 300, 350, 400], "Co in a cycle": [0, 0, 0, 0, 0, 0, 0], "Co from the precursor alone, with no sink for its carbon": [0, 0, 0, 0, 0, 0, 0], "Co from the precursor alone, if its residues can form solids, and its carbon graphite, with no barrier": [0, 0, 0, 0, 0, 0, 0], "C left in broken ligands by its first dose": [0, 0, 0, 0, 0, 0, 0], "at_400_°C_where_the_cycles_give_no_growth": {"left_on_each_nm2": {"O*": 4.8}}}, "rev-vdW-DF2, if every adsorbate crowds every other": {"50 to 300 °C": "no growth of Co, with solid C favoured", "325 to 650 °C": "no growth of Co"}}, "one_simulated_cycle": {"about": "Cycle 3 of rev-vdW-DF2's simulation at 375 °C, on each nm². Only the largest amounts are given.", "doses": [{"dose": "Co(acac)3", "gases_given_off_less_taken_up": {"H2(g)": 14, "CO(g)": 7.6, "Co(acac)3(g)": -1.3, "CO2(g)": 0.21}, "left_after_its_purge": {"C*": 11, "O*": 3.8, "C2*": 0.26}}, {"dose": "HCOOH", "gases_given_off_less_taken_up": {"HCOOH(g)": -8500000, "H2(g)": 8500000, "CO2(g)": 8500000, "CO(g)": 6300, "H2O(g)": 6200, "C2H4(g)": 0.026}, "left_after_its_purge": {"O*": 4.1}}]}, "simulated_window_up_to_400_°C": {"rev-vdW-DF2": "325 to 400 °C", "r²SCAN+rVV10": "none", "optB88-vdW": "300 to 400 °C", "RPBE": "none", "agreement": "The functionals disagree on whether there is one.", "rev-vdW-DF2, if every adsorbate crowds every other": "none", "what the precursor's own deposition leaves of each window if its carbon can also become graphite with no barrier": {"rev-vdW-DF2": "none", "optB88-vdW": "none"}, "caveat": "Within rev-vdW-DF2's window, a long dose of the precursor by itself favours solid C. It might go on decomposing on that solid, which the model can't show, so a real window may end far lower.", "solids_within_a_cycle": "At 375 °C rev-vdW-DF2 favours solid C after Co(acac)3, by 0.74 eV an atom. The model keeps such atoms on top, for another dose to remove, so a real film may be less pure, or that solid.", "self-limited growth, without the window's other conditions": {"rev-vdW-DF2": "275 to 400 °C", "r²SCAN+rVV10": "275 to 400 °C", "optB88-vdW": "250 to 400 °C", "RPBE": "none"}}}